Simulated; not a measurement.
{"title": "A matched pair for the selective deposition of Mo: MoOCl₄, with no inhibitor, on H-terminated SiGe and on SiO₂", "precursor": "MoOCl₄ [tetrachlorooxomolybdenum]", "co-reactant": "H₂ [hydrogen]", "series": ["Selective deposition: MoOCl₄ [tetrachlorooxomolybdenum], with no inhibitor, on two surfaces. The first is each member in turn, and the second is amorphous SiO₂ with 4.1 OH per nm²", "Selective deposition: each precursor, with no inhibitor, on two surfaces. The first is Si₀.₅Ge₀.₅(100)-(2×1), with one H on each dimer atom, and the second is amorphous SiO₂ with 4.1 OH per nm²"], "method": "Plane-wave PAW DFT, on periodic slabs. Learned potentials quenched any glass and proposed the poses and paths, and r²SCAN+rVV10 refined the lowest, so it gives the structures, bond lengths and charges. The other functionals' energies are single points on those structures, with hybrids only where the slab has a gap. A lower pose or path may exist, and only a few sorts of first reaction were searched.", "known_errors": "Such calculations failed our test of whether they predict a measured selectivity. A kinetic rule, which we fixed beforehand, turned their energies into a call of growth on one surface, on the other, or with no selectivity. It was right for 22 of 50 published cases (44%), where always saying “no selectivity” is right for 25. Of the 25 selective cases it got 6 and had 3 backwards, and it called 9 of the other 25 selective. Where all the functionals agreed it was right for 19 of 38. On 24 further cases it got 11, as does that same guess. This tests the slabs, the energies and that rule together, and says nothing of any one energy's accuracy. The simpler comparisons of rates that are given here weren't tested themselves, and neither they nor the methods' agreement should be read as a forecast of whether or where a film grows. Each surface is one small, ideal patch, which is taken to stay as it is. A rate is that of the most reactive site that was found, however scarce, so a face with few such sites can seem as reactive as one with many. Steps, grain boundaries, dirt, later reactions, the precursor's decomposition in the gas and the growth of nuclei are left out, so a ratio of first steps' rates isn't a film's selectivity. This method's transition states missed our check against measurements: r²SCAN+rVV10 put 18 of 19, mostly of small molecules on silicon and metals, lower against the gas than experiments do, and was off by 0.38 eV on average (76% of their mean size, or 3.7 decades in a rate at 250 °C), and rev-vdW-DF2 by 0.30 eV (59%). A second check judged r²SCAN+rVV10's mean errors by pass marks that we fixed beforehand. Its measurements are mostly of small molecules, and its desorptions mostly of weakly bound ones, near 200 K. The 55 free-energy barriers to desorption from metals were 22% off, mostly too high, which passes, but is no better than guessing one value for all (rev-vdW-DF2 was 30% off, mostly too low, and misses). Without Au and Ag r²SCAN+rVV10's error is 32%, which would miss. The 31 on bare oxides and graphite were 18% off, which passes (rev-vdW-DF2 was 29% off, and misses). The 20 prefactors of desorption were 1.5 decades off, mostly too high, which only just passes, but is no better than guessing one value for all. The 16 free-energy barriers to a first reaction on metals were 26% off, mostly too low, which misses (rev-vdW-DF2 was 26% off, mostly too low, and misses). The 14 free-energy barriers to a layer's decomposition on metals were 51% off, mostly too high, which misses, and is no better than guessing one value for all (rev-vdW-DF2 was 50% off, and misses). The worst was four times too high, in a perfect layer that left its fragments no free site, and 3 more layers gave no value. The 10 chances that a precursor reacts at a collision were 4.2 decades off, too high in 8, which misses, and is no better than guessing one value for all (rev-vdW-DF2 was 4.0 decades off, too high in 8, and misses). About half of those references are our estimates from the dose that saturates a face, whereas the calculation is for its best site. The 12 chances that H₂ or CH₄ reacts at a collision with a metal were 1.6 decades off, too high in 12, which passes (rev-vdW-DF2 was 1.0 decades off, too high in 10, and passes). The 43 full layers' densities were 27% off, which misses. On metals the outcome was right for 42 of 43 molecules that react on heating, and 18 of 27 that leave whole, which misses. Another 5 of its slowest cases hadn't ended. No rate was checked for a precursor of Mo, Ru or Hf, on a native oxide, or for any precursor on a layer. Our H-terminated SiGe(100) is taken to keep all its H, but a dimer's loss of H₂ costs only 1.7 eV on average in r²SCAN+rVV10. So a hot face has some bare dimers, whose reactions are left out, and can outweigh those that are given. The SiO₂ slab isn't in its lowest form. The values here count from the slab as it was prepared, unless they say otherwise.", "definitions": "Energies are electronic ones, in eV, with no zero-point term. A binding energy, a top and a reaction energy count from the surface and the molecule apart, and are negative where they lie lower. A reaction's top is its highest saddle, or what stands in for one, and its products may lie higher still. Its barrier is that top above the whole molecule's bound state, as it's given. No barrier was searched between that state and the gas or a path's start, so the desorption barrier is taken as the binding's size. A reaction's values are those of the site where its path was followed, and its product may lie lower at another. A table of the fastest reaction's rates takes each method's own fastest at each temperature. A star marks what is bound to the surface, and ·H a molecule or ligand that has taken up a hydrogen.", "rates": {"about": "Rates are by transition-state theory, from each named method's energies on r²SCAN+rVV10's structures, with a value for each temperature. The spread is the range of the methods' logarithms. rev-vdW-DF2 and optB88-vdW are close kin, so their agreement shows little. Gases are ideal, with their translation, rigid rotation, symmetry number and spin. Calculated vibrations are r²SCAN+rVV10's harmonic ones, of the whole molecule and of the surface's light atoms that it engages. A small imaginary one counts as real, and any under 50 cm⁻¹ is raised to that. Estimated vibrations come from a rule of ours, which turns a gas's rigid motions into soft vibrations and is fitted to calculated ones, so their prefactors are only typical ones. On 919 calculated states, most of them outside that fit, it misses the free energy's thermal part by 12% on average (about 13-fold in a rate at 280 °C), and by far more with bulky ligands, so it's shifted to match a like calculated state where there is one. Where H₂ meets a precursor's fragment, the estimate for a top or an added product is instead the median of the like calculated ones, which misses those by 7% on average. Every site is taken to cover 0.2 nm², to match the calculated one, to ignore its neighbours and to trap each molecule that strikes it while it's empty. Desorption follows from that by detailed balance. “At once” marks a constant over kT/h, about 10¹³ s⁻¹, where this theory fails and no spread is given. A reaction's rate is how fast an unreacted site is converted for good, if that were its only reaction. A product can fall back until its by-product leaves, or until a further step uses it up, which is assumed to take a second. Only the time that a site spends unreacted is counted, so a rate can exceed that step's. The rate includes the wait for a molecule, so it can't exceed the collisions, and methods that all reach that limit may still differ on the barrier. Tunnelling, other conformers and a weakly bound molecule's free gliding are left out, so the spread isn't the whole error. These are single steps on an ideal face, and not rates of growth.", "celsius": [250, 400, 550], "pressures_Pa": {"precursor": 10, "co-reactant": 100}}, "surfaces": {"H-terminated SiGe": {"is": "Si₀.₅Ge₀.₅(100)-(2×1), with one H on each dimer atom", "note": "The alloy is one random arrangement, with each layer half Ge and every dimer Si–Ge, whereas Ge gathers at a real face.", "slab's_band_edges_from_the_vacuum_eV": {"r²SCAN+rVV10": {"highest_filled": -5.06, "lowest_empty": -3.38}, "HSE06-D3(BJ)": {"highest_filled": -5.27, "lowest_empty": -3.2}}}, "SiO₂": {"is": "amorphous SiO₂ with 4.1 OH per nm²", "note": "This is one patch of 1.5 nm² of one glass, whose sites differ from each other and from other patches'. It has strained small rings, and hollows about 5 Å deep.", "slab's_band_edges_from_the_vacuum_eV": {"r²SCAN+rVV10": {"highest_filled": -8.15, "lowest_empty": -1.93}, "HSE06-D3(BJ)": {"highest_filled": -9.09, "lowest_empty": -1.75}}}}, "precursor_on_the_clean_surfaces": {"H-terminated SiGe": {"cell": "1.22 nm², 80 atoms before the gas, 2×2 k-points and 540 eV", "doubts": ["Some of these results are doubtful; see the notes after them."], "whole_molecule": {"held_by": "no bond or hydrogen bond, going by distances", "shortest_distances_Å": {"its Mo to the face's H": 2.26}, "binding_energy_eV": {"r²SCAN+rVV10": -0.88, "rev-vdW-DF2": -0.84, "optB88-vdW": -1.04, "HSE06-D3(BJ)": -1.01, "spread": "0.20 eV (23%)"}, "vibrations": "calculated", "desorption": {"log10_prefactor_per_second_at_400_C": 16.3, "log10_rate_constant_per_second": {"r²SCAN+rVV10": [9.2, 10.8, 11.8], "rev-vdW-DF2": [9.5, 11.0, 12.0], "optB88-vdW": [7.6, 9.6, 10.8], "HSE06-D3(BJ)": [7.9, 9.8, 10.9], "spread": [1.9, 1.4, 1.2]}}}, "fastest_reaction_by_r²SCAN+rVV10_at_400_C": {"equation": "Ge–H* + MoOCl₄ → Ge–MoOCl₃* + HCl", "sort": "exchange of its Cl with the face's Ge–H", "lengths_at_its_top_Å": {"Ge–H, parting": 1.77, "H–Cl, forming": 1.74, "Mo–Ge, forming": 2.88}, "barrier_eV": {"r²SCAN+rVV10": 0.95, "rev-vdW-DF2": 0.87, "optB88-vdW": 0.92, "HSE06-D3(BJ)": 0.95, "spread": "0.08 eV (8%)"}, "top_eV": {"r²SCAN+rVV10": 0.07, "rev-vdW-DF2": 0.03, "optB88-vdW": -0.12, "HSE06-D3(BJ)": -0.07, "spread": "0.19 eV"}, "reaction_energy_with_the_by_product_in_the_gas_eV": {"r²SCAN+rVV10": -0.34, "rev-vdW-DF2": -0.39, "optB88-vdW": -0.5, "HSE06-D3(BJ)": -0.63, "spread": "0.29 eV (85%)"}, "desorption_barrier_of_the_by_product_eV": {"r²SCAN+rVV10": 0.25, "rev-vdW-DF2": 0.19, "optB88-vdW": 0.25, "HSE06-D3(BJ)": 0.23, "spread": "0.06 eV (24%)"}, "vibrations": "calculated and estimated", "log10_prefactor_per_second_at_400_C": 13.1}, "log10_rate_of_the_fastest_reaction_per_site_per_second": {"r²SCAN+rVV10": [-0.3, -0.3, -0.1], "rev-vdW-DF2": [-0.2, 0.0, 0.1], "optB88-vdW": [1.2, 1.1, 1.0], "HSE06-D3(BJ)": [2.7, 2.0, 1.5], "spread": [3.0, 2.3, 1.6]}, "other_reactions": [{"equation": "Si–H* + MoOCl₄ → Si–(MoOCl₄·H)*", "doubts": ["Some of these results are doubtful; see the notes after them."], "r²SCAN+rVV10": {"top_eV": -0.1, "reaction_energy_eV": -0.52}, "notes_on_the_results": {"doubts": ["At 400 °C its product mostly falls back.", "Its top is that of an earlier step, on the one way that DFT traced back from its path's start, and another way might be lower."]}}, {"equation": "Si–H* + MoOCl₄ → Si–Cl* + MoHOCl₃", "r²SCAN+rVV10": {"top_eV": -0.02, "reaction_energy_with_the_by_product_in_the_gas_eV": -0.23}, "notes_on_the_results": {"doubts": ["A path with a saddle 0.54 eV lower was passed over, for its poorer product or its other stages."]}}, {"equation": "Ge–H* + MoOCl₄ → Ge–Cl* + MoHOCl₃", "r²SCAN+rVV10": {"top_eV": 0.0, "reaction_energy_with_the_by_product_in_the_gas_eV": -0.06}}, {"equation": "MoOCl₄ → MoOCl₃* + Cl*, opening one of the face's Si–Ge bonds", "doubts": ["Some of these results are doubtful; see the notes after them."], "r²SCAN+rVV10": {"top_eV": 0.0, "reaction_energy_eV": -0.77}, "notes_on_the_results": {"doubts": ["At 400 °C its product mostly falls back.", "The total spin changes on its way, and that crossing wasn't calculated.", "A path with a saddle 0.16 eV lower was passed over, for its poorer product or its other stages."]}}, {"equation": "MoOCl₄ → MoCl₄* + O*", "doubts": ["Some of these results are doubtful; see the notes after them."], "r²SCAN+rVV10": {"top_eV": 0.02, "reaction_energy_eV": -1.55}, "notes_on_the_results": {"doubts": ["At 400 °C its product mostly falls back.", "A stretch of its way has no located saddle, and a higher one may lie there.", "In its product's settled form a further bond (Mo–O) is 44% longer than in the gas, and so has all but parted.", "Its reaction energy is that of a lower form of the product, to which no way was calculated."]}}], "notes_on_the_results": {"doubts": ["In r²SCAN+rVV10 both the bound molecule and the face have gained spin, so an electron has probably moved between them, and the binding includes that.", "D3's coefficients for Mo switch near these structures, by a step of about 0.09 eV for each such atom, so HSE06-D3(BJ)'s values are less sure."]}}, "SiO₂": {"cell": "1.45 nm², 101 atoms before the gas, 1×1 k-points and 540 eV", "whole_molecule": {"held_by": "1 bond between its Mo and the face's O and 1 hydrogen bond between its Cl and the face's H", "shortest_distances_Å": {"its Mo to the face's O": 2.42, "its Cl to the face's H": 2.36}, "its_most_stretched_bond": "Mo–Cl, by 4%", "bader_charge_of_the_bound_molecule_e": -0.02, "binding_energy_eV": {"r²SCAN+rVV10": -0.96, "rev-vdW-DF2": -0.78, "optB88-vdW": -0.95, "HSE06-D3(BJ)": -0.97, "ωB97M-V": -0.99, "spread": "0.21 eV (22%)"}, "vibrations": "calculated", "desorption": {"log10_prefactor_per_second_at_400_C": 17.2, "log10_rate_constant_per_second": {"r²SCAN+rVV10": [9.2, 11.0, 12.1], "rev-vdW-DF2": [10.9, 12.3, 13.2], "optB88-vdW": [9.3, 11.0, 12.1], "HSE06-D3(BJ)": [9.0, 10.9, 12.0], "ωB97M-V": [8.9, 10.7, 11.9], "spread": [2.0, 1.6, 1.3]}}}, "fastest_reaction_by_r²SCAN+rVV10_at_400_C": {"equation": "O–H* + MoOCl₄ → O–MoOCl₃* + HCl", "doubts": ["Some of these results are doubtful; see the notes after them."], "sort": "exchange of its Cl with the face's O–H", "lengths_at_its_top_Å": {"O–Mo, forming": 3.18}, "barrier_eV": {"r²SCAN+rVV10": 0.66, "rev-vdW-DF2": 0.58, "optB88-vdW": 0.61, "HSE06-D3(BJ)": 0.63, "ωB97M-V": 0.68, "spread": "0.10 eV (15%)"}, "top_eV": {"r²SCAN+rVV10": -0.3, "rev-vdW-DF2": -0.2, "optB88-vdW": -0.33, "HSE06-D3(BJ)": -0.34, "ωB97M-V": -0.31, "spread": "0.14 eV (47%)"}, "reaction_energy_with_the_by_product_in_the_gas_eV": {"r²SCAN+rVV10": 0.03, "rev-vdW-DF2": 0.08, "optB88-vdW": -0.03, "HSE06-D3(BJ)": -0.04, "ωB97M-V": -0.06, "spread": "0.14 eV"}, "the_same_with_the_product_settled_to_a_lower_form_which_the_rates_do_not_use_eV": {"r²SCAN+rVV10": -0.5, "rev-vdW-DF2": -0.35, "optB88-vdW": -0.5, "HSE06-D3(BJ)": -0.54, "ωB97M-V": -0.63, "spread": "0.28 eV (56%)"}, "desorption_barrier_of_the_by_product_eV": {"r²SCAN+rVV10": 0.5, "rev-vdW-DF2": 0.4, "optB88-vdW": 0.44, "HSE06-D3(BJ)": 0.42, "ωB97M-V": 0.36, "spread": "0.14 eV (28%)"}, "vibrations": "calculated", "log10_prefactor_per_second_at_400_C": 13.0, "notes_on_the_results": {"doubts": ["Its top is that of an earlier step, on the one way that DFT traced back from its path's start, and another way might be lower."]}}, "log10_rate_of_the_fastest_reaction_per_site_per_second": {"r²SCAN+rVV10": [1.4, 1.0, 0.8], "rev-vdW-DF2": [0.5, 0.3, 0.2], "optB88-vdW": [1.8, 1.3, 1.0], "HSE06-D3(BJ)": [1.9, 1.4, 1.1], "ωB97M-V": [1.6, 1.1, 0.9], "spread": [1.4, 1.1, 0.9]}, "other_reactions": [{"equation": "O–H* + MoOCl₄ → O–MoCl₄(OH)*", "doubts": ["Some of these results are doubtful; see the notes after them."], "r²SCAN+rVV10": {"top_eV": -0.11, "reaction_energy_eV": -0.13}, "notes_on_the_results": {"doubts": ["At 400 °C its product mostly falls back.", "Its product is only a shoulder just past the saddle, and no settled form of it was found."]}}]}}, "co_reactant_on_what_the_precursor_leaves_at_250_C": {"SiO₂": {"the_fragment": "It's the product of O–H* + MoOCl₄ → O–MoOCl₃* + HCl. The fragment is taken as given. By r²SCAN+rVV10 at 250 °C and 10 Pa it forms at 10^1.4 s⁻¹ for each site. That first reaction has doubts of its own. An atom that is called the face's may be the fragment's.", "cell": "1.45 nm², 105 atoms before the gas, 1×1 k-points and 540 eV", "whole_molecule": {"held_by": "no bond or hydrogen bond, going by distances", "shortest_distances_Å": {"its H to the face's Cl": 3.47}, "bader_charge_of_the_bound_molecule_e": 0.0, "binding_energy_eV": {"r²SCAN+rVV10": -0.02, "rev-vdW-DF2": -0.02, "optB88-vdW": -0.03, "HSE06-D3(BJ)": -0.04, "ωB97M-V": -0.03, "spread": "0.02 eV"}, "vibrations": "calculated", "desorption": {"log10_prefactor_per_second_at_400_C": 11.1, "log10_rate_constant_per_second": {"r²SCAN+rVV10": [12.0, 11.8, 11.6], "rev-vdW-DF2": [11.9, 11.8, 11.6], "optB88-vdW": [11.9, 11.7, 11.6], "HSE06-D3(BJ)": [11.8, 11.7, 11.5], "ωB97M-V": [11.9, 11.7, 11.6], "spread": [0.2, 0.1, 0.1]}}}, "fastest_reaction_by_r²SCAN+rVV10_at_400_C": {"equation": "MoOCl₃* + H₂ → MoHOCl₂* + HCl", "sort": "transfer of its hydrogen to the fragment's Cl", "lengths_at_its_top_Å": {"H–H, parting": 0.79, "H–Cl, forming": 2.05, "Mo–H, forming": 2.06}, "barrier_eV": {"r²SCAN+rVV10": 1.24, "rev-vdW-DF2": 1.26, "optB88-vdW": 1.28, "HSE06-D3(BJ)": 1.26, "ωB97M-V": 1.21, "spread": "0.07 eV (6%)"}, "top_eV": {"r²SCAN+rVV10": 1.21, "rev-vdW-DF2": 1.24, "optB88-vdW": 1.25, "HSE06-D3(BJ)": 1.22, "ωB97M-V": 1.18, "spread": "0.07 eV (6%)"}, "reaction_energy_with_the_by_product_in_the_gas_eV": {"r²SCAN+rVV10": 1.04, "rev-vdW-DF2": 1.02, "optB88-vdW": 1.09, "HSE06-D3(BJ)": 0.84, "ωB97M-V": 0.74, "spread": "0.35 eV (34%)"}, "desorption_barrier_of_the_by_product_eV": {"r²SCAN+rVV10": 0.39, "rev-vdW-DF2": 0.35, "optB88-vdW": 0.45, "HSE06-D3(BJ)": 0.42, "ωB97M-V": 0.39, "spread": "0.10 eV (26%)"}, "vibrations": "calculated", "log10_prefactor_per_second_at_400_C": 8.9}, "log10_rate_of_the_fastest_reaction_per_site_per_second": {"r²SCAN+rVV10": [-8.8, -6.0, -4.2], "rev-vdW-DF2": [-9.0, -6.2, -4.3], "optB88-vdW": [-9.1, -6.2, -4.4], "HSE06-D3(BJ)": [-8.8, -6.0, -4.2], "ωB97M-V": [-8.5, -5.8, -4.0], "spread": [0.6, 0.4, 0.4]}, "other_reactions": [{"equation": "MoOCl₃* + H₂ → MoHCl₃(OH)*", "r²SCAN+rVV10": {"top_eV": 2.19, "reaction_energy_eV": 1.09}, "notes_on_the_results": {"doubts": ["At 400 °C its product mostly falls back."]}}]}}, "comparison": {"about": "These are calculated steps on ideal slabs, and no forecast of whether or where a film grows, even where the methods agree. A rule that we built on such steps called 22 of 50 published cases of selective deposition rightly (44%), where always saying “no selectivity” gets 25. What follows comes from the same states as the rates above. The precursor's uptake is how often an empty site gains it for at least a second. Where the bound molecule stays that long, every collision is assumed to count, less any that a calculated saddle before that state turns back. Otherwise it's the collisions times the chance of its likeliest reaction that leaves its central atom there. It has a range where a product can fall back or carry that atom off, or where the whole molecule, if it ignored its neighbours, would fill most sites but leaves within a second, as the further step that uses that state up takes a second or no time. Where r²SCAN+rVV10 has a by-product leave within that second, its calculated exit is the further step, and gives no range.", "log10_of_the_precursor's_uptake_on_H-terminated SiGe_over_that_on_SiO₂": {"r²SCAN+rVV10": [-1.7, -1.3, -0.9], "rev-vdW-DF2": [-0.7, -0.3, -0.1], "optB88-vdW": [-0.6, -0.2, 0.0], "HSE06-D3(BJ)": [0.0, 0.2, -0.4], "spread": [1.7, 1.5, 0.9]}, "at_400_C": "By r²SCAN+rVV10, on H-terminated SiGe the precursor is taken up by reacting (Ge–H* + MoOCl₄ → Ge–MoOCl₃* + HCl), at about 10^0 s⁻¹. On H-terminated SiGe every H is taken to stay, but some may leave as H₂ at this temperature, and the uptake at the freed atoms, which is left out, could be far faster and so overturn any lead of the other face's. On H-terminated SiGe the precursor also reacts and leaves again (Si–H* + MoOCl₄ → Si–Cl* + MoHOCl₃), at about 10^-1 s⁻¹, which doesn't deposit its central atom but changes the face. On H-terminated SiGe the precursor also reacts and leaves again (Ge–H* + MoOCl₄ → Ge–Cl* + MoHOCl₃), at about 10^-1 s⁻¹, which doesn't deposit its central atom but changes the face. On SiO₂ the precursor is taken up by reacting (O–H* + MoOCl₄ → O–MoOCl₃* + HCl), at about 10^1 s⁻¹. On SiO₂ that reaction may have an easier way than the one that is given, so the rate may be too low. Its calculated uptake is at least tenfold faster on SiO₂ by r²SCAN+rVV10, but within tenfold on the two by rev-vdW-DF2, optB88-vdW and HSE06-D3(BJ). It's over 1 s⁻¹ on both by optB88-vdW and HSE06-D3(BJ)."}, "run_times": {"about": "Measured hours of all the calculations that this pair draws on, most of which other records share. A card is a GPU.", "programs": ["dft", "dft", "PET-MAD-S 1.6.0", "dft-python", "simple-dftd3 1.7"], "r²SCAN+rVV10": {"core_hours": 1062.15}, "rev-vdW-DF2": {"core_hours": 53.05}, "optB88-vdW": {"core_hours": 46.03}, "HSE06-D3(BJ)": {"core_hours": 264.28, "card_hours": 0.06}, "ωB97M-V": {"core_hours": 15.48, "card_hours": 0.13}, "searches, and other runs": {"core_hours": 264.68, "card_hours": 0.26}}}